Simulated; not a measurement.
{"material": "A free film of tetragonal (P4₂/nmc) HfO2 with (101) faces, 6 layers of cations thick, at its crystal's own lattice, bare, doped with 1 × (1 Ba for Hf and 1 O vacancy) in the cell", "series": ["A free film of tetragonal (P4₂/nmc) HfO2 with (101) faces, 6 layers of cations thick, at its crystal's own lattice, bare, doped with 1 × (a dopant's neutral group) in the cell. What changes is the dopant.", "A free film of HfO2, 6 layers of cations thick, with 4 in each, at its crystal's own lattice, doped with 1 × (1 Ba for Hf and 1 O vacancy) in the cell. What changes is the phase and its face.", "A free film of a compound in the phase tetragonal (P4₂/nmc) with (101) faces, 6 layers of cations thick, at its crystal's own lattice, bare, doped with 1 × (1 Ba for the host's cation and 1 O vacancy) in the cell. What changes is the compound."], "method": "Plane-wave PAW DFT in VASP 6.6.1, with static nuclei and a 600 eV cutoff, on a neutral periodic film of Hf23BaO47 with 14 Å of vacuum and a dipole correction. It was cut from the crystal's r²SCAN+rVV10 structure (indexed on a cell of 3.565, 3.565 and 5.157 Å at 90.0°, 90.0° and 90.0°), with a face of 7.131 × 7.212 Å at 60.4°. Energies are on a 1×2 k-mesh that is shifted off Γ. Levels are on a 2×2 one with Γ, which can miss a band's edge, and so are HSE06's energies, as differences from r²SCAN+rVV10's. One-shot HSE06 is HSE06's energy and levels on r²SCAN+rVV10's orbitals, without self-consistency. There is no vibrational energy, substrate or electrode. The cell has 24 cation sites, 4 in each layer, so the dopants aren't dilute. At each depth the learned potential PET-MAD, with an electrostatic term of ours, searched their sites and surroundings, from the undoped film's r²SCAN+rVV10 structure. The dopants stay in the named layers of cations, or for an anion beside them, and anything that only balances their charge may lie about a layer further. The middle is only 2 layers under a face's, so it isn't the bulk. It is both central layers, which dopants may share, so the sign of the vacuum's step there can depend on which the search took. r²SCAN+rVV10 relaxed the lowest few, with every atom free and steps from PET-MAD, and the other functionals' values are single points on the lowest that keeps the phase, or failing that the lowest. For the solution energy the undoped film takes up 1 cation of rock-salt BaO and gives off 1 cation of monoclinic HfO2. By our own mark, a doped film keeps its phase if the bonds of the half of its cations that lie furthest from the dopants are, as vectors, within 0.16 Å of the undoped film's on average.", "known_errors": ["r²SCAN+rVV10's segregation energies, against 4 estimated from annealed surfaces (Y in ZrO2 and Al2O3, Ca in MgO and Mg in Al2O3): 143% off on average (our mark is 50%), and 3 are too large in size; 4 of 4 have the right sign. This missed our marks. Their trends across dopants, and the solution energies, are unchecked.", "The crystals' ionisation energies in HSE06, one-shot or self-consistent, against 9 from photoemission on oxides and GaN: 7% off on average (our mark is 10%), and 3 are too large in size; the changes between them are 71% off (mark 50%), and 24 of 27 go the right way. This missed our marks.", "A search with twice the effort, from another seed, found a lower form, by over 0.05 eV a cell, in 3 of 35 of the dopants' depths that keep their phase. The largest gain was 1.05 eV a cell, or 70% of their mean solution energy.", "In PBEsol, Quantum ESPRESSO's energies for each area differ from VASP's by 1.1% on average, in 82 of our bare films.", "On average over the 348 of our bare HfO2 films that had both, one-shot HSE06 differs from self-consistent HSE06 by 0.3% in the energy for each area, +0.05 eV (+0.6%) in the ionisation energy and +0.13 eV (+2.5%) in the gap.", "Another code, our DFT code, with its own PAW files, puts the polar, antipolar and tetragonal crystals' r²SCAN+rVV10 energies over the monoclinic's within 2.1 meV per cation of VASP's, and within 3.5%.", "A dopant's own empty level may be further off. One-shot gaps are wider than self-consistent ones by 10% in TiO2, 32% in CeO2, and within 5% of them in our other compounds that had both.", "A doped film often has several nearly tied forms, and which is lowest can change the vacuum's step by 1 eV, or as much as its whole size."], "doubts": ["Some of these results are doubtful; see the notes after them."], "thickness_at_the_crystal's_density_nm": 1.76, "segregation_energy_eV_per_Ba": {"about": "The film's energy with the dopants there, over that with them in its middle.", "in the top layer": {"r²SCAN+rVV10": -2.129, "r²SCAN": -1.908, "PBEsol": -1.91, "LDA": -2.29, "one-shot HSE06": -1.729, "methods_agree_on_the_sign": "yes"}, "in the second layer": {"r²SCAN+rVV10": 0.023, "r²SCAN": 0.19, "PBEsol": 0.005, "LDA": -0.257, "one-shot HSE06": 0.298, "methods_agree_on_the_sign": "no"}}, "about_the_edges": "Against the vacuum beside each face. The film's own edges are its last filled and first empty levels, wherever in the film they lie.", "the_undoped_film's_own_edges_eV": {"r²SCAN+rVV10": {"top": {"ionisation_energy": 7.16, "electron_affinity": 2.4}, "bottom": {"ionisation_energy": 7.15, "electron_affinity": 2.4}, "gap": 4.76}, "one-shot HSE06": {"top": {"ionisation_energy": 7.91, "electron_affinity": 1.93}, "bottom": {"ionisation_energy": 7.9, "electron_affinity": 1.93}, "gap": 5.97}}, "about_the_sites": "Coordinations are Hoppe's effective ones, with their weighted bond lengths, and charges are Bader's. A vacancy's place is the undoped film's O site that is left over when the others are paired with the doped film's anions. Those often move so that two or more sites share the vacancy, and another of them, a few Å away, could then as well have been given.", "with_the_dopants": {"in the top layer": {"search": "PET-MAD relaxed 672 starts, of which 382 left the phase, and r²SCAN+rVV10 relaxed 6. Of PET-MAD's starts, 8 came from the forms that like dopants or hosts take. The others ended -0.81 (out of the phase), -0.81 (out of the phase), -0.80 (out of the phase), -0.80 (out of the phase) and -0.80 (out of the phase) eV from this one.", "r²SCAN+rVV10_change_in_the_bonds_far_from_them_A": 0.01, "that_change_in_each_layer_from_the_top_A": [0.61, 0.25, 0.07, 0.02, 0.01, 0.01], "solution_energy_eV_per_Ba": {"r²SCAN+rVV10": -2.018, "r²SCAN": -2.047, "PBEsol": -1.997, "LDA": -2.121, "one-shot HSE06": -2.137, "methods_agree_on_the_sign": "yes"}, "change_from_the_undoped_film_in_the_top's_vacuum_over_the_bottom's_eV": {"r²SCAN+rVV10": -1.28, "r²SCAN": -1.28, "PBEsol": -1.25, "LDA": -1.27}, "the_film's_own_edges_eV": {"r²SCAN+rVV10": {"top": {"ionisation_energy": 5.59, "electron_affinity": 1.1}, "bottom": {"ionisation_energy": 6.86, "electron_affinity": 2.37}, "gap": 4.49}, "one-shot HSE06": {"top": {"ionisation_energy": 6.36, "electron_affinity": 0.8}, "bottom": {"ionisation_energy": 7.64, "electron_affinity": 2.08}, "gap": 5.56}}, "r²SCAN+rVV10_sites": [{"what": "Ba", "depth_under_the_top_layer_A": -0.49, "coordination": 6.6, "bond_A": 2.617, "bader_charge_e": 1.59}, {"what": "O vacancy", "depth_under_the_top_layer_A": 0.8, "distances_to_those_before_A": [4.14]}]}, "in the second layer": {"search": "PET-MAD relaxed 583 starts, of which 262 left the phase, and r²SCAN+rVV10 relaxed 3. Of PET-MAD's starts, 11 came from the forms that like dopants or hosts take. The others ended -0.23 (out of the phase) and +0.08 eV from this one.", "r²SCAN+rVV10_change_in_the_bonds_far_from_them_A": 0.05, "that_change_in_each_layer_from_the_top_A": [0.61, 0.64, 0.34, 0.1, 0.03, 0.03], "solution_energy_eV_per_Ba": {"r²SCAN+rVV10": 0.134, "r²SCAN": 0.052, "PBEsol": -0.081, "LDA": -0.087, "one-shot HSE06": -0.11, "methods_agree_on_the_sign": "no"}, "change_from_the_undoped_film_in_the_top's_vacuum_over_the_bottom's_eV": {"r²SCAN+rVV10": -0.59, "r²SCAN": -0.59, "PBEsol": -0.54, "LDA": -0.54}, "the_film's_own_edges_eV": {"r²SCAN+rVV10": {"top": {"ionisation_energy": 6.57, "electron_affinity": 2.24}, "bottom": {"ionisation_energy": 7.16, "electron_affinity": 2.83}, "gap": 4.33}, "one-shot HSE06": {"top": {"ionisation_energy": 7.32, "electron_affinity": 1.85}, "bottom": {"ionisation_energy": 7.91, "electron_affinity": 2.44}, "gap": 5.47}}, "r²SCAN+rVV10_sites": [{"what": "Ba", "depth_under_the_top_layer_A": 2.86, "coordination": 8.5, "bond_A": 2.611, "bader_charge_e": 1.54}, {"what": "O vacancy", "depth_under_the_top_layer_A": 2.2, "distances_to_those_before_A": [1.78]}]}, "in the middle": {"search": "PET-MAD relaxed 267 starts, of which 244 left the phase, and r²SCAN+rVV10 relaxed 3. Of PET-MAD's starts, 11 came from the forms that like dopants or hosts take. None kept it in PET-MAD's first search, so one of DFT's starts had the dopants simply put in the undoped film. The others ended +0.07 (out of the phase) and +0.50 (out of the phase) eV from this one.", "r²SCAN+rVV10_change_in_the_bonds_far_from_them_A": 0.5, "that_change_in_each_layer_from_the_top_A": [0.47, 0.48, 0.48, 0.62, 0.61, 0.55], "solution_energy_eV_per_Ba": {"r²SCAN+rVV10": 0.111, "r²SCAN": -0.139, "PBEsol": -0.086, "LDA": 0.17, "one-shot HSE06": -0.408, "methods_agree_on_the_sign": "no"}, "change_from_the_undoped_film_in_the_top's_vacuum_over_the_bottom's_eV": {"r²SCAN+rVV10": -0.48, "r²SCAN": -0.48, "PBEsol": -0.44, "LDA": -0.44}, "the_film's_own_edges_eV": {"r²SCAN+rVV10": {"top": {"ionisation_energy": 6.42, "electron_affinity": 2.18}, "bottom": {"ionisation_energy": 6.9, "electron_affinity": 2.66}, "gap": 4.24}, "one-shot HSE06": {"top": {"ionisation_energy": 7.17, "electron_affinity": 1.75}, "bottom": {"ionisation_energy": 7.65, "electron_affinity": 2.23}, "gap": 5.41}}, "r²SCAN+rVV10_sites": [{"what": "Ba", "depth_under_the_top_layer_A": 9.04, "coordination": 8.1, "bond_A": 2.603, "bader_charge_e": 1.54}, {"what": "O vacancy", "depth_under_the_top_layer_A": 9.8, "distances_to_those_before_A": [1.87]}]}}, "r²SCAN+rVV10_structure_with_the_dopants_in_the_top_layer": {"cell_A": [[7.131, 0.0, 0.0], [3.565, 6.269, 0.0], [0.0, 0.0, 30.4]], "fractional_positions": {"O": "0.1244 0.2519 0.7701; 0.6630 0.7862 0.7587; 0.0517 0.7866 0.7587; 0.6652 0.1707 0.7576; 0.2796 0.9410 0.7150; 0.2835 0.3962 0.7107; 0.8214 0.3971 0.7106; 0.9274 0.6505 0.6739; 0.4993 0.0419 0.6688; 0.9582 0.0445 0.6685; 0.4477 0.6057 0.6652; 0.1106 0.2799 0.6285; 0.6149 0.2681 0.6217; 0.6495 0.7248 0.6130; 0.1270 0.7265 0.6130; 0.2774 0.9479 0.5765; 0.7774 0.9466 0.5697; 0.8102 0.3817 0.5666; 0.3065 0.3839 0.5663; 0.4462 0.6085 0.5266; 0.9461 0.6065 0.5258; 0.4692 0.0471 0.5168; 0.9856 0.0468 0.5167; 0.6142 0.2717 0.4782; 0.1148 0.2727 0.4778; 0.1470 0.7070 0.4693; 0.6452 0.7084 0.4690; 0.7832 0.9346 0.4301; 0.2830 0.9331 0.4298; 0.8131 0.3724 0.4208; 0.3154 0.3727 0.4206; 0.9521 0.5951 0.3815; 0.4534 0.5954 0.3813; 0.4816 0.0365 0.3732; 0.9812 0.0376 0.3729; 0.6199 0.2591 0.3326; 0.1207 0.2591 0.3326; 0.1491 0.7033 0.3250; 0.6485 0.7036 0.3248; 0.7904 0.9213 0.2868; 0.2890 0.9219 0.2865; 0.8176 0.3646 0.2793; 0.3170 0.3654 0.2791; 0.4582 0.5844 0.2361; 0.9578 0.5840 0.2361; 0.4828 0.0377 0.2301; 0.9814 0.0378 0.2299", "Ba": "0.4606 0.5799 0.7594", "Hf": "0.9650 0.5715 0.7383; 0.4418 0.0895 0.7379; 0.9694 0.0903 0.7379; 0.2934 0.9141 0.6463; 0.2910 0.4300 0.6443; 0.7789 0.4272 0.6441; 0.7902 0.9201 0.6363; 0.1290 0.2418 0.5464; 0.6223 0.2544 0.5459; 0.6259 0.7485 0.5451; 0.1255 0.7477 0.5449; 0.9646 0.5704 0.4499; 0.4649 0.5702 0.4492; 0.9638 0.0743 0.4491; 0.4619 0.0742 0.4491; 0.8017 0.8965 0.3542; 0.3015 0.8969 0.3539; 0.7987 0.4022 0.3522; 0.2987 0.4022 0.3522; 0.6389 0.2209 0.2601; 0.1383 0.2222 0.2601; 0.1325 0.7354 0.2570; 0.6326 0.7352 0.2569"}}, "notes_on_the_results": {"doubts": ["The film with the dopants in the top layer is only metastable. Another, in which the bonds far from them change by 0.49 Å, lies 0.81 eV a cell lower in r²SCAN+rVV10. No barrier towards the lower film was calculated, so this one may only rest on a shoulder on the way there.", "The film with the dopants in the second layer is only metastable. Another, in which the bonds far from them change by 0.61 Å, lies 0.23 eV a cell lower in r²SCAN+rVV10. No barrier towards the lower film was calculated, so this one may only rest on a shoulder on the way there.", "No film that was relaxed with the dopants in the middle keeps its phase: the bonds far from them change by 0.50 Å. So the values there, and the segregation energies that count from them, include that rearrangement of the film, and depend on the search.", "The undoped film may have such a lower form too, whether or not its own record has found one, so this doesn't show that the dopants cause it."]}, "run_times": ["a crystal's r²SCAN+rVV10 relaxation in VASP, with steps from PET-MAD, 2 runs (2 to 12 atoms): 98 to 264 s each on 8 vCPUs (AMD EPYC).", "a search of the faces with the learned potential PET-MAD, 2 runs (72 atoms): 217 to 561 s each on 16 vCPUs (AMD EPYC).", "a film's r²SCAN+rVV10 relaxation in VASP, with steps from PET-MAD, 18 runs (71 to 72 atoms): 657 to 2,635 s each on 16 vCPUs (AMD EPYC, Intel Xeon).", "a search of the dopants' sites with the learned potential PET-MAD, 12 runs (71 atoms): 225 to 642 s each on 32 vCPUs (AMD EPYC, Intel Xeon).", "a search of the dopants' sites with the learned potential PET-MAD, 7 runs (71 atoms): 31 to 188 s each on 8 vCPUs (AMD EPYC, Intel Xeon).", "a film's single points in VASP, in r²SCAN+rVV10, r²SCAN, PBEsol and the LDA, with Bader's charges by critic2, 4 runs (71 to 72 atoms): 1,392 to 2,523 s each on 16 vCPUs (AMD EPYC, Intel Xeon).", "a film's one-shot HSE06 single point in VASP, after one in r²SCAN+rVV10, 4 runs (71 to 72 atoms): 1,028 to 1,284 s each on 32 vCPUs (AMD EPYC).", "a crystal's single points in VASP, in r²SCAN+rVV10, r²SCAN, PBEsol and the LDA, with Bader's charges by critic2, 2 runs (2 to 12 atoms): 71 to 244 s each on 8 vCPUs (AMD EPYC).", "a crystal's one-shot HSE06 single point in VASP, after one in r²SCAN+rVV10, 3 runs (2 to 12 atoms): 39 to 234 s each on 8 vCPUs (AMD EPYC).", "a crystal's r²SCAN+rVV10 relaxation in VASP, with steps from PET-MAD (12 atoms): 473 s on 16 vCPUs (AMD EPYC).", "a crystal's single points in VASP, in r²SCAN+rVV10, r²SCAN, PBEsol and the LDA, with Bader's charges by critic2 (12 atoms): 176 s on 16 vCPUs (AMD EPYC)."]}